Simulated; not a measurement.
{"property": "how strain changes a hop's barrier", "host": "α-quartz", "formula": "SiO2", "defect": "an interstitial Ge", "symbol": "Ge_i", "method": "Plane-wave PAW DFT, in a supercell of 144 sites with one k-point away from Γ, Gaussian smearing of 0.01 eV and no symmetry, at 0 K and without vibrations, dispersion or spin–orbit coupling. The starts are the lowest form and the highest saddle of the lowest path for long-range travel that a search with elastic bands had found in r²SCAN, without strain and with an older build. r²SCAN relaxed the atoms to 0.005 eV/Å without strain, and to 0.01 at each strain of the series. The saddle, to twice those forces, came from a minimum-mode search that tested its curvature and order once but not its ends, and was mostly followed by relaxations across that mode and our own Newton steps along it. HSE06, PBEsol and DD-r²SCAN each moved the atoms again, without strain. Each method has its own lattice and elastic constants, and its cutoff's middle is 570 eV in r²SCAN, 510 eV in HSE06, 510 eV in PBEsol and 570 eV in DD-r²SCAN. DD-r²SCAN is a dielectric-dependent global hybrid on r²SCAN, whose 41.7% of exact exchange is the inverse of r²SCAN's optical permittivity. Each relaxed cell was searched for lower electronic states. A strained one starts from the unstrained structure and magnetic order, so another form may come lower under strain. Dipoles come from the stress less the perfect supercell's, averaged over the defect's own symmetry. Charged formation energies have Kumagai and Oba's correction, with r²SCAN's static permittivity and its slope in the strain. Their dipoles take the band edge's own slope, in place of the program's estimated offset. A barrier is a plain difference of energies.", "known_error": "This kind missed its check against measurements. The main methods missed five measured migration volumes, all small, by 93% of their mean size on average. Only one was in a host with a gap, germanium, where r²SCAN has the right sign but over twice the size. No saddle's anisotropy was checked. A migration volume can depend on the supercell's size, mostly in oxides and Ge. In r²SCAN a larger supercell changed 13 of 77 migration volumes by over 10% and 0.5 Å³, with a median of 19% among those. Ten of them were among the 32 in oxides, and two among the five in Ge.", "definitions": "Strain and stress are positive in tension. The conventional cell's a lies along x and its b in the plane of x and y, and tensors are listed as xx, yy, zz, yz, xz and xy. The elastic dipole is minus the formation energy's slope in the strain, with the atoms' chemical potentials fixed. The relaxation volume is that energy's slope in the pressure, where 1 Å³ is 6.24 meV/GPa. It's the crystal's change of volume at a fixed number of sites. An atom's listed neighbours are only its nearest, and may leave out bonds that are over about a tenth longer. A charged defect's values depend on where its electrons go, and have the Fermi level tied to the valence band's top unless they name the conduction band. Where a strain splits either edge, dipoles and slopes take its mean. The barrier is the saddle's energy over the lowest form's, which needn't lie beside it, and leaves out the defect's formation. The migration dipole is the saddle's less the mean over the lowest form's orientations, and a positive migration volume means that pressure raises the barrier. Under biaxial strain the crystal is a film on the named plane with a free face, and under uniaxial stress a bar along the named direction with free sides, both by linear elasticity. Slopes are for the printed orientation under each equivalent plane or direction. The series takes at each sign the one that lowers the energy most, as if the defect could turn, and does so for the form and the saddle separately, so it gives the easiest copy of this hop, which needn't be enough for long-range travel. The barrier's slopes hold only while a strain splits the lowest form's orientations by less than kT.", "notes": ["In this host relaxation volumes, and the slopes that follow from them, can depend on the supercell's size. In r²SCAN a larger supercell changed 5 of 14 tested states' relaxation volumes in this host by 12 to 26%.", "The search for this path had a higher r²SCAN barrier in a larger supercell, so the barrier here, and any rate from it, probably depends on the cell's size.", "This charge needn't be the stable one at a given Fermi level.", "Without strain, one such path runs only along one line, or any equivalent one, and the search found none as low that spreads further.", "HSE06 has no value for the saddle, since an atom moved 0.38 Å from r²SCAN's structure."], "host_crystal": {"space_group": "P3_221", "a_b_c_Å": {"r²SCAN": [4.919, 4.919, 5.416], "HSE06": [4.982, 4.982, 5.467], "PBEsol": [4.949, 4.949, 5.441], "DD-r²SCAN": [4.904, 4.904, 5.392]}, "volume_per_atom_Å3": {"r²SCAN": 12.61, "HSE06": 13.06, "PBEsol": 12.82, "DD-r²SCAN": 12.48}, "bulk_modulus_GPa": {"r²SCAN": 38, "HSE06": 32, "PBEsol": 31, "DD-r²SCAN": 36}, "elastic_constants_in_r²SCAN_GPa": {"C11": 86, "C12": 9, "C13": 12, "C14": 18, "C24": -18, "C33": 106, "C44": 59, "C56": 18, "C66": 39}, "band_gap_eV": {"r²SCAN": 6.61, "HSE06": 7.7, "PBEsol": 5.73, "DD-r²SCAN": 10.63}, "gap_under_pressure_meV_per_GPa": {"r²SCAN": 93.1, "HSE06": 105.0, "PBEsol": 78.1, "DD-r²SCAN": 129.0}}, "lowest_form": {"charge": 2, "net_spin_μB": 0, "structure_in_r²SCAN": {"point_group_within_0.1_Å": "1", "in_words": "One Ge lies between the sites, with 4 O at 2.15 to 2.28 Å and 1 O at 2.52 Å. One O has 2 Si at 1.66 to 1.68 Å, and lies 0.52 Å from a site of O, which in the perfect crystal has 2 neighbours at a mean 1.61 Å. The host's other largest moves are O by 0.50 Å, O by 0.44 Å, Si by 0.43 Å and O by 0.40 Å.", "nearest_atoms_Å": ["O -0.04 -1.07 0.03", "Ge 0.04 1.07 -0.03", "Si -1.43 -1.28 -0.85", "Si 1.20 -1.35 1.11", "O 0.15 3.29 0.23", "O -1.47 1.79 1.46", "O -1.68 0.30 -1.30", "O 1.13 0.04 1.99", "O -2.54 -1.76 0.17", "O -3.38 0.02 1.90"]}, "Bader_charges_and_volumes_in_r²SCAN": "Ge +1.42 e and 15.2 Å³; O -1.64 e and 15.1 Å³; the perfect host's O -1.68 e and 17.6 Å³; the perfect host's Si +3.37 e and 2.7 Å³", "elastic_dipole_eV": {"r²SCAN": [2.6, 6.7, 1.0, -2.3, -0.1, 0.2], "HSE06": [1.1, 5.7, -0.6, -2.8, 0.1, -0.2], "PBEsol": [1.0, 5.6, 0.2, -1.4, -0.1, 0.0], "DD-r²SCAN": [3.0, 6.2, 0.2, -4.1, 0.2, 0.1]}, "relaxation_volume_Å3": {"r²SCAN": 15.3, "HSE06": 11.3, "PBEsol": 12.7, "DD-r²SCAN": 14.9}, "relaxation_volume_with_the_Fermi_level_at_the_conduction_band_Å3": {"r²SCAN": 45.2, "HSE06": 45.0, "PBEsol": 37.7, "DD-r²SCAN": 56.3}}, "saddle": {"charge": 2, "net_spin_μB": 0, "structure_in_r²SCAN": {"point_group_within_0.1_Å": "1", "in_words": "One Ge lies between the sites, with 2 O at 2.05 to 2.07 Å and 2 O at 2.41 to 2.43 Å. The host's other largest moves are Si by 0.52 Å, O by 0.40 Å, O by 0.39 Å and Si by 0.39 Å.", "nearest_atoms_Å": ["Ge 0.00 0.00 0.00", "O 1.67 1.05 0.57", "O 1.61 -1.08 -0.70", "O -2.04 -0.79 1.00", "O -2.02 0.66 -1.16", "Si 2.77 -0.04 -0.07", "Si -3.05 -0.06 -0.08", "O 3.58 0.57 -1.26", "O -6.42 0.51 4.48"]}, "Bader_charges_and_volumes_in_r²SCAN": "Ge +1.43 e and 15.9 Å³", "elastic_dipole_eV": {"r²SCAN": [7.8, 1.1, 0.8, -0.6, -0.1, 0.5], "PBEsol": [6.2, 0.4, 0.0, -0.3, 0.4, 0.1], "DD-r²SCAN": [7.2, 1.0, -0.2, -0.4, -0.2, 0.6]}, "relaxation_volume_Å3": {"r²SCAN": 14.5, "PBEsol": 12.4, "DD-r²SCAN": 12.9}, "relaxation_volume_with_the_Fermi_level_at_the_conduction_band_Å3": {"r²SCAN": 44.3, "PBEsol": 37.4, "DD-r²SCAN": 54.2}}, "hop": {"largest_moves_between_its_ends": "Ge by (0.0, 0.3, 1.8) Å", "barrier_eV": {"r²SCAN": 0.11, "PBEsol": 0.15, "DD-r²SCAN": 0.11}, "migration_dipole_eV": {"r²SCAN": [3.1, -3.6, -0.2, -0.6, -0.1, 0.5], "PBEsol": [2.9, -3.0, -0.2, -0.3, 0.4, 0.1], "DD-r²SCAN": [2.6, -3.6, -0.4, -0.4, -0.2, 0.6]}, "migration_volume_Å3": {"r²SCAN": -0.9, "PBEsol": -0.4, "DD-r²SCAN": -2.1}, "slopes_of_the_barrier": {"meV_per_%_of_biaxial_strain": {"(0 0 1)": {"r²SCAN": 4, "PBEsol": 0, "DD-r²SCAN": 9}}, "meV_per_%_of_strain_under_uniaxial_stress": {"[1 0 0]": {"r²SCAN": -39, "PBEsol": -34, "DD-r²SCAN": -34}, "[1 1 0]": {"r²SCAN": 17, "PBEsol": 18, "DD-r²SCAN": 16}, "[0 1 0]": {"r²SCAN": 28, "PBEsol": 17, "DD-r²SCAN": 29}}}, "classical_rates_with_an_assumed_prefactor_of_1e13_per_s": {"at_400_°C": "A method's barrier is under 3 kT, so such a rate doesn't apply."}}, "agreement_of_the_methods": "Each of the defect's volumes and slopes has 3 to 4 methods. Of the 9 that aren't close to zero, they agree on every sign, and their range is a median 31% of the largest size.", "series_in_r²SCAN": {"hydrostatic_pressure": {"volume_change_%": [-1.5, 0.0, 1.5], "pressure_GPa": [0.59, 0.0, -0.55], "lowest_form": {"mean_distance_from_Ge_to_its_4_nearest_O_Å": [2.224, 2.223, 2.224]}, "saddle": {"mean_distance_from_Ge_to_its_2_nearest_O_Å": [2.055, 2.058, 2.061]}, "barrier_eV": [0.106, 0.109, 0.112]}, "biaxial_strain_on_(0 0 1)": {"strain_%": [-2.0, -1.0, 0.0, 1.0, 2.0], "stress_GPa": [-2.01, -0.96, 0.0, 0.89, 1.7], "volume_change_per_unit_strain": 1.77, "lowest_form": {"mean_distance_from_Ge_to_its_4_nearest_O_Å": [2.229, 2.228, 2.223, 2.22, 2.218]}, "saddle": {"mean_distance_from_Ge_to_its_2_nearest_O_Å": [2.052, 2.055, 2.058, 2.062, 2.067]}, "barrier_eV": [0.104, 0.105, 0.109, 0.113, 0.119]}, "uniaxial_stress_along_[1 0 0]_unless_another_is_named": {"strain_%": [-1.0, 0.0, 1.0], "stress_GPa": [-0.77, 0.0, 0.77], "volume_change_per_unit_strain": 0.74, "lowest_form": {"direction": ["[1 0 0]", null, "[1 1 0]"], "mean_distance_from_Ge_to_its_4_nearest_O_Å": [2.24, 2.223, 2.23]}, "saddle": {"direction": ["[0 1 0]", null, "[1 0 0]"], "mean_distance_from_Ge_to_its_2_nearest_O_Å": [2.054, 2.058, 2.059]}, "barrier_eV": [0.098, 0.109, 0.083]}}, "run_times": ["r²SCAN relaxation and search for lower states of the perfect supercell, in the DFT code (144 atoms): 97 s on 8 vCPUs (AMD EPYC).", "r²SCAN relaxation and search for lower states, in the DFT code (145 atoms): 96 s on 8 vCPUs (AMD EPYC).", "r²SCAN relaxations and searches for lower states under strain of the perfect supercell, in the DFT code, 5 runs (144 atoms): 147 to 279 s each on 8 vCPUs (AMD EPYC).", "r²SCAN relaxations and searches for lower states under strain, in the DFT code (145 atoms): 620 s on 8 vCPUs (AMD EPYC).", "r²SCAN saddle search and search for lower states, in the DFT code (145 atoms): 540 s on 8 vCPUs (AMD EPYC).", "r²SCAN saddle searches and searches for lower states under strain, in the DFT code (145 atoms): 757 s on 8 vCPUs (AMD EPYC).", "HSE06 relaxation and search for lower states of the perfect supercell, in the DFT code (144 atoms): 24 s on one H200.", "HSE06 relaxation and search for lower states, in the DFT code (145 atoms): 23 s on one H100.", "HSE06 saddle search and search for lower states, in the DFT code (145 atoms): 98 s on one H100.", "PBEsol relaxation and search for lower states of the perfect supercell, in the DFT code (144 atoms): 44 s on 8 vCPUs (AMD EPYC).", "PBEsol relaxation and search for lower states, in the DFT code (145 atoms): 59 s on 8 vCPUs (AMD EPYC).", "PBEsol saddle search and search for lower states, in the DFT code (145 atoms): 328 s on 8 vCPUs (AMD EPYC).", "DD-r²SCAN relaxation and search for lower states of the perfect supercell, in the DFT code (144 atoms): 47 s on one H200.", "DD-r²SCAN relaxation and search for lower states, in the DFT code (145 atoms): 39 s on one H200.", "DD-r²SCAN saddle search and search for lower states, in the DFT code (145 atoms): 54 s on one H200."]}